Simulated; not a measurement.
{"formula": "Cu3Zn13", "space_group": "Amm2", "property": "Bader charges", "method": {"name": "r²SCAN, with Bader's analysis of the density", "program": "our DFT code", "known_error": "In our tests on over 100 crystals, our DFT code's and VASP's mean charges of an element differed by 0.01 e in the median, and by about 0.3 e at most, in perchlorates, where our DFT code's match a calculation with all the electrons."}, "notes": ["Sites are numbered by element in the order of the structure's list, and are given only where an element's atoms differ by 0.05 e or more.", "A Bader charge is not an oxidation state: in a salt it's usually smaller, and in an alloy it also counts how the atoms share the space.", "Our own script averages the atoms' charges, and gives any maximum of the density on a bond between two like atoms of a non-metal or metalloid to those atoms.", "Electrons between the atoms, as in an electride, count as an atom's unless the density has a maximum there."], "structure": {"cell": {"a": 5.409, "b": 8.452, "c": 9.37}, "sites": [["Cu", "2a", 0, 0, 0], ["Cu", "4c", 0.2454, 0, 0.2494], ["Zn", "2a", 0, 0, 0.4975], ["Zn", "2b", 0.5, 0, 0.0068], ["Zn", "2b", 0.5, 0, 0.4987], ["Zn", "4c", 0.249, 0, 0.756], ["Zn", "4d", 0, 0.2466, 0.3344], ["Zn", "4e", 0.5, 0.2428, 0.3316], ["Zn", "8f", 0.2459, 0.2443, 0.0854]], "relaxed_in": "r²SCAN", "starting_structure": "a calculated one from the Alexandria database"}, "values": {"mean_charges_e": {"Cu": -0.15, "Zn": 0.04}, "charges_of_unlike_sites_e": {"Zn1": 0.02, "Zn2": 0.07, "Zn3": 0.02, "Zn4": 0.0, "Zn5": 0.06, "Zn6": 0.04, "Zn7": 0.04}, "mean_basin_volumes_Å3": {"Cu": 13.0, "Zn": 13.5}}, "ground_state": {"method": "r²SCAN", "program": "our DFT code", "energy_above_hull_meV_per_atom": 9, "magnetic_order": "none"}, "run_times": {"this_property": ["Our DFT code, r²SCAN single point with Bader charges (16 atoms, 448 k-points): 57 s on 16 vCPUs (Intel Xeon)."]}}